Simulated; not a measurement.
{"formula": "Mg2Ge", "space_group": "Fm-3m", "property": "relaxed structure and ground state", "method": {"name": "BLYP", "program": "dft", "in_general": "The crystal is relaxed with density functional theory in a plane-wave PAW code, using BLYP, a GGA functional, with spin. DFT starts from a learned potential's guess (PET-MAD or PET-OMat) where that lies near the starting structure, and from the starting structure too where the guess goes far. A few collinear magnetic orders are tried wherever a moment survives, and the relaxation keeps the starting symmetry unless such an order lowers it. All this is at 0 K, for perfectly ordered crystals, without zero-point energy, spin–orbit coupling, a Hubbard U or long-range dispersion forces."}, "structure": {"cell": {"a": 6.471}, "sites": [["Mg", "8c", 0.25, 0.25, 0.25], ["Ge", "4a", 0, 0, 0]], "relaxed_in": "BLYP", "starting_structure": "a measured one from the Crystallography Open Database", "before_relaxation": {"space_group": "Fm-3m", "cell": {"a": 6.378}, "sites": [["Mg", "8c", 0.25, 0.25, 0.25], ["Ge", "4a", 0, 0, 0]]}}, "values": {"volume_Å3_per_atom": 22.58, "density_g_per_cm3": 2.97, "formation_energy_eV_per_atom": -0.364, "band_gap_eV": 0.47, "least_direct_gap_eV": 0.89, "magnetic_order": "none"}, "measured": ["Measured at an unlisted temperature: a = 6.378 Å (Wyckoff, Crystal Structures, volume 1, 1963; COD 9009014). That cell is probably in the old kX units, and so may be 0.2% too short. The relaxed volume is 4.4% larger."], "notes_on_the_results": {"notes": ["Relaxed Mg₂Ge: space group Fm-3m, 3 atoms in the primitive cell, 22.58 Å³ per atom, 2.97 g/cm³", "Neighbours: Mg has 4 Ge at 2.80 Å and 6 Mg at 3.24 Å. Ge has 8 Mg at 2.80 Å [cube].", "Formation energy: −0.364 eV per atom, from hcp Mg (space group P6_3/mmc) and Ge (space group Fd-3m).", "Magnetism: no moments survive from a start with parallel spins.", "Band gap (BLYP): 0.47 eV, indirect, from Γ to X. The least direct gap is 0.89 eV, at Γ."]}, "run_times": {"this_calculation": ["The learned potential PET-MAD, first guess at the structure, which DFT may not use (3 atoms): 15 s on 4 vCPUs (AMD EPYC).", "BLYP single point, 2 runs (3 atoms): 1 s (5×5×5 k-mesh, spin-polarised) and 1 s (8×8×8 k-mesh) on 4 vCPUs (Intel Xeon).", "BLYP relaxation (3 atoms, 7×7×7 k-mesh, 4 steps): 6 s on 4 vCPUs (Intel Xeon).", "BLYP single point with band energies, 4 runs (3 atoms, 7×7×7 k-mesh): from 1 s (bands at 12 k-points) to 4 s (bands at 72 k-points) on 4 vCPUs (Intel Xeon), summing to 8 s.", "Together these used 2.1 vCPU-minutes."]}}